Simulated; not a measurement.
{"formula": "EuNpO4(OH)·H2O", "space_group": "P-1", "property": "plasma frequency and Fermi velocity", "method": {"name": "r²SCAN", "program": "The DFT code and BoltzTraP2 26.3.1", "known_error": "In our tests on 28 metals, its plasma frequencies missed the measured ones by 13% in the median and were mostly too high, most of all in the magnets Fe and FeSn, at 1.7 and 2.6 times the measured."}, "notes": ["BoltzTraP2 interpolated the bands from 1180 irreducible k-points. The sums over the Fermi surface are at 300 K, without spin–orbit coupling. The plasma frequency is Drude's, unscreened. All electrons are taken to have one mean free path λ, which isn't calculated. Correlations that make electrons heavier are left out.", "In reality an actinide's 5f bands are much changed by spin–orbit coupling and by correlation, which are left out, so these figures are only a rough guide wherever those bands reach the Fermi level.", "r²SCAN puts europium's filled 4f states too high, so the real crystal may be a semiconductor, with no Fermi surface.", "These are the figures of the magnetic order that is given, and can change much with that order.", "The remaining notes are on the crystal's structure and ground state.", "r²SCAN can make the volume of a compound of divalent Eu 5% too small. It also binds trivalent Eu too weakly, by about 0.6 eV for each Eu atom beyond its usual error, in our test against measurement.", "A partly filled 5f shell has several states in r²SCAN, and a calculation can end in one that is up to 0.1 eV per atom above the lowest, with another gap and another ranking of the magnetic orders.", "The ground state's moments on neptunium are the spins alone, without the orbital moments that spin–orbit coupling brings. The real moments on neptunium, and their order, may be quite different, or they may vanish.", "r²SCAN can give a metal moments that are too large, or that the real one lacks, and can choose the wrong order."], "caution": "Some of these results are doubtful; see the notes after them.", "values": {"plasma_frequency_eV": 0.18, "rms_fermi_velocity_1e5_m_per_s": 0.15, "resistivity_times_mean_free_path_1e-16_ohm_m2": 265, "lowest_plasma_frequency_eV": 0.1, "highest_plasma_frequency_eV": 0.26, "resistivity_times_mean_free_path_along_best_axis_1e-16_ohm_m2": 147, "resistivity_times_mean_free_path_along_worst_axis_1e-16_ohm_m2": 610, "spin_polarisation_of_current_percent": 100}, "structure": {"cell": {"a": 6.758, "b": 6.65, "c": 6.542, "alpha": 86.85, "beta": 65.9, "gamma": 71.66}, "sites": [["Eu", "2i", 0.1724, 0.4902, 0.1795], ["Np", "1a", 0, 0, 0], ["Np", "1h", 0.5, 0.5, 0.5], ["O", "2i", 0.0725, 0.2674, 0.9868], ["O", "2i", 0.1925, 0.4913, 0.5452], ["O", "2i", 0.1788, 0.8559, 0.1541], ["O", "2i", 0.3155, 0.869, 0.6435], ["O", "2i", 0.3485, 0.1259, 0.2533], ["O", "2i", 0.4594, 0.4653, 0.8063], ["H", "2i", 0.2883, 0.9657, 0.5341], ["H", "2i", 0.3408, -0.0005, 0.1911], ["H", "2i", 0.488, 0.0975, 0.2811]], "relaxed_in": "r²SCAN", "starting_structure": "a guess, made by putting other elements into another crystal's structure, and relaxing or resizing it with learned potentials"}, "ground_state": {"method": "r²SCAN", "program": "dft", "energy_above_hull_meV_per_atom": 0, "magnetic_order": "ferrimagnetic", "kind_of_order_is_decided_in_this_method": false}, "notes_on_the_results": {"notes": ["The plasma frequency is 0.26 eV at 4° from [10−1], 0.13 at 11° from [011] and 0.10 at 10° from [1−11], with a root mean square of 0.18.", "The resistivity times λ is 147 × 10⁻¹⁶ Ω m² at 10° from [10−1], 347 at 21° from [011] and 610 at 9° from [1−11], with a harmonic mean of 265.", "The mean plasma frequency is 0.18 eV for the majority spin and 0.00 eV for the minority spin, which add in squares. In these sums the two spins have 0.63 and 0.00 states per eV and atom. With one relaxation time, the current's spin polarisation is 100%, in favour of the majority spin.", "A plasma frequency under 0.2 eV may be mostly the k-mesh's noise.", "The remaining notes are on the crystal's structure and ground state.", "Its Eu has a moment of about 6 μB, which marks it as trivalent, or nearly so. The real trivalent ion has no moment in its ground state, since its orbital moment, which is left out here, cancels its spin. r²SCAN also puts its one empty majority-spin 4f level at or just above the Fermi level, which closes any real gap or makes it far too narrow.", "The magnetic order is undecided, since the lowest states are too close to rank with confidence.", "The ground state's Fermi level lies about 0.1 eV below a gap of about 1.5 eV, with 2 holes between them for every 22 atoms. r²SCAN puts europium's filled 4f states too high, which often closes a gap, and then makes its magnetic order unreliable. In that functional the crystal's electrons nearly fill whole bands, so the real one may well be a semiconductor. r²SCAN puts the filled 5f levels of neptunium too high and the empty ones too low, which can close a gap, and then makes its magnetic order unreliable. Such salts are usually insulators, so the real crystal may well have a gap."]}, "run_times": {"this_property": ["r²SCAN single point with band energies, with its SCF unconverged, 8 runs (22 atoms, 384 k-points, spin-polarised): from 6.9 min (bands at 148 k-points) to 29 min (bands at 393 k-points) on 16 vCPUs, summing to 2.0 h.", "r²SCAN single point with band energies, 8 runs (22 atoms, 384 k-points, spin-polarised): from 9.8 min (bands at 221 k-points) to 15 min (bands at 394 k-points) on 32 vCPUs (Intel Xeon), summing to 96 min.", "BoltzTraP2, band interpolation and Boltzmann transport, 3 runs (22 atoms, 5 bands): from 3 s (148 irreducible k-points) to 9 s (1,180 irreducible k-points) on 4 vCPUs (AMD EPYC), summing to 15 s.", "Together these used 83 vCPU-hours."]}}